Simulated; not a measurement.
{"formula": "Er2WO6", "space_group": "P2/c", "property": "electric field gradients and quadrupole couplings", "method": {"name": "r²SCAN", "program": "our DFT code", "known_error": "In our tests on 74 crystals, 83 quadrupole couplings of various elements lay typically 10% from the measured ones, and within 25% four times in five, though small ones can be far off."}, "notes": ["The gradients are for atoms at rest. Vzz is the tensor's principal value of largest size. A coupling is the size of eQVzz/h, for the isotope's tabulated quadrupole moment Q (Stone, IAEA, INDC(NDS)-0833, 2021). A site's number counts its element's sites in the structure's order.", "Spin–orbit coupling is left out, which can move the gradients at and beside W. In our tests it moved some heavy elements' by next to nothing, and Bi's in Bi₂Se₃ by over half.", "We haven't compared a gradient at W with measurement, so the known error doesn't cover it.", "Any hyperfine field from the 4f moments of Er is left out.", "The remaining notes are on the crystal's structure and ground state.", "Er is calculated as trivalent, with its 4f electrons held in the core, so their moment and levels are left out. Its PAW file is pslibrary's, regenerated with an added f projector that was set by agreement with VASP.", "The gap in r²SCAN is usually too narrow, but the 4f levels that are left out, above all Pr's and Tb's, can really lie inside a wide gap, and make the real one narrower still.", "The ground state's values with spin–orbit coupling are our DFT code's without it, plus the changes that VASP finds in r²SCAN, since our DFT code can't add it with our PAW files that hold 4f electrons in the core."], "caution": "Some of these results are doubtful; see the notes after them.", "structure": {"cell": {"a": 7.559, "b": 5.286, "c": 11.255, "beta": 104.71}, "sites": [["Er", "2e", 0, 0.182, 0.25], ["Er", "2f", 0.5, 0.2381, 0.25], ["Er", "4g", 0.2976, 0.3144, 0.9219], ["W", "4g", 0.221, 0.2456, 0.6132], ["O", "4g", 0.0115, 0.1419, 0.8875], ["O", "4g", 0.133, 0.3477, 0.4507], ["O", "4g", 0.2111, 0.4845, 0.2292], ["O", "4g", 0.2865, 0.036, 0.7728], ["O", "4g", 0.3507, 0.0264, 0.07], ["O", "4g", 0.438, 0.4623, 0.6035]], "relaxed_in": "r²SCAN", "starting_structure": "a calculated one from the Materials Project"}, "values": {"sites": {"Er1": {"Vzz_1e21_V_per_m2": null}, "Er2": {"Vzz_1e21_V_per_m2": null}, "Er3": {"Vzz_1e21_V_per_m2": null}, "W": {"Vzz_1e21_V_per_m2": -27.7, "asymmetry": 0.32}, "O1": {"Vzz_1e21_V_per_m2": -2.57, "asymmetry": 0.52, "Vzz_axis": "at 78° to its shortest bond (to W)", "isotope": "17O", "quadrupole_coupling_size_MHz": 1.59, "highest_NQR_line_MHz": 0.456}, "O2": {"Vzz_1e21_V_per_m2": -3.09, "asymmetry": 0.35, "Vzz_axis": "at 80° to its shortest bond (to W)", "isotope": "17O", "quadrupole_coupling_size_MHz": 1.91, "highest_NQR_line_MHz": 0.561}, "O3": {"Vzz_1e21_V_per_m2": 4.04, "asymmetry": 0.73, "Vzz_axis": "at 16° to its shortest bond (to W)", "isotope": "17O", "quadrupole_coupling_size_MHz": 2.5, "highest_NQR_line_MHz": 0.692}, "O4": {"Vzz_1e21_V_per_m2": -3.89, "asymmetry": 0.65, "Vzz_axis": "at 88° to its shortest bond (to W)", "isotope": "17O", "quadrupole_coupling_size_MHz": 2.41, "highest_NQR_line_MHz": 0.675}, "O5": {"Vzz_1e21_V_per_m2": 3.67, "asymmetry": 0.9, "Vzz_axis": "at 18° to its shortest bond (to W)", "isotope": "17O", "quadrupole_coupling_size_MHz": 2.27, "highest_NQR_line_MHz": 0.61}, "O6": {"Vzz_1e21_V_per_m2": -3.87, "asymmetry": 0.75, "Vzz_axis": "at 89° to its shortest bond (to W)", "isotope": "17O", "quadrupole_coupling_size_MHz": 2.4, "highest_NQR_line_MHz": 0.662}}}, "ground_state": {"method": "r²SCAN", "program": "our DFT code", "energy_above_hull_meV_per_atom": 0, "magnetic_order_without_4f_moments": "none"}, "notes_on_the_results": {"notes": ["In 10²¹ V/m², Vzz comes out as −7.36 (asymmetry 0.89) at Er1, +13.1 (asymmetry 0.67) at Er2 and +7.57 (asymmetry 0.83) at Er3. That isn't given as a value, since the 4f electrons are frozen as a round shell, which leaves out their own gradient.", "By Löwdin's projections, O3's p orbital along the axis of Vzz holds 1.58 electrons, and the two across it 1.70 each on average; O4's p orbital along the axis of Vzz holds 1.70 electrons, and the two across it 1.65 each on average; O6's p orbital along the axis of Vzz holds 1.72 electrons, and the two across it 1.64 each on average. These counts move charge from anions to cations, so they compare only between sites with like neighbours, and to about 0.03 electron. In our tests an imbalance of under 0.2 electron followed the gradient poorly.", "Where the asymmetry is near 1, Vzz's sign and axis say little."]}, "run_times": {"this_property": ["Our DFT code, r²SCAN single point with electric field gradients (36 atoms, 96 k-points): 20 s on 16 vCPUs (AMD EPYC).", "Our DFT code, r²SCAN single point (36 atoms, 96 k-points): 32 s on 16 vCPUs (AMD EPYC).", "Together these used 14 vCPU-minutes."]}}